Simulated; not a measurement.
{"formula": "Sr4PaNp3N8", "space_group": "R-3m", "property": "electric field gradients and quadrupole couplings", "method": {"name": "r²SCAN", "program": "dft", "known_error": "In our tests on 74 crystals, none a known magnet or with a U, 83 quadrupole couplings lay typically 10% from the measured ones, but small ones can be far off, and in four salts with nearly degenerate d orbitals Fe's Mössbauer splittings were mostly 1.6 to 3 times too large."}, "notes": ["The gradients are for atoms at rest. Vzz is the tensor's principal value of largest size. A coupling is the size of eQVzz/h, for the isotope's tabulated quadrupole moment Q (Stone, IAEA, INDC(NDS)-0833, 2021). A site's number counts its element's sites in the structure's order.", "Spin–orbit coupling is left out, which can move the gradients at and beside Pa and Np. In our tests it moved some heavy elements' by next to nothing, and Bi's in Bi₂Se₃ by over half.", "The gradients are those of the magnetic state, whose order, uneven filling of the orbitals or slight distortion can give a site a gradient or an asymmetry that the structure's symmetry forbids. Where it makes a site's atoms differ, the largest is given. An NQR line leaves out the hyperfine field of that order, which would split it.", "The remaining notes are on the crystal's structure and ground state.", "Few compounds of Pa have been made, so a missing competing phase is likelier than usual.", "A partly filled 5f shell has several states in r²SCAN, and a calculation can end in one that is up to 0.1 eV per atom above the lowest, with another gap and another ranking of the magnetic orders. In our tests, r²SCAN's volumes for metals with moments on uranium, plutonium or americium ran from 6% too small to 15% too large.", "The ground state's moments on neptunium are the spins alone, without the orbital moments that spin–orbit coupling brings. The real moments on neptunium, and their order, may be quite different, and in many such metals they vanish.", "DFT can miss strong correlation in the 5f bands of protactinium and neptunium, so the real states at the Fermi level may be quite different.", "r²SCAN can give a metal moments that are too large, or that the real one lacks, and can choose the wrong order."], "caution": "Some of these results are doubtful; see the notes after them.", "structure": {"cell": {"a": 7.174, "c": 18.037}, "sites": [["Sr", "3a", 0, 0, 0], ["Sr", "9e", 0.5, 0, 0], ["Pa", "3b", 0, 0, 0.5], ["Np", "9d", 0.5, 0, 0.5], ["N", "6c", 0, 0, 0.2327], ["N", "18h", 0.1619, 0.8381, 0.5686]], "relaxed_in": "r²SCAN", "starting_structure": "a calculated one from the Alexandria database"}, "values": {"sites": {"Sr1": {"Vzz_1e21_V_per_m2": -5.54, "asymmetry": 0.0, "isotope": "87Sr", "quadrupole_coupling_size_MHz": 40.9, "highest_NQR_line_MHz": 6.81}, "Sr2": {"Vzz_1e21_V_per_m2": -7.94, "asymmetry": 0.16, "isotope": "87Sr", "quadrupole_coupling_size_MHz": 58.5, "highest_NQR_line_MHz": 9.74}, "Pa": {"Vzz_1e21_V_per_m2": null}, "Np": {"Vzz_1e21_V_per_m2": null}, "N1": {"Vzz_1e21_V_per_m2": 0.74, "asymmetry": 0.0, "Vzz_axis": "along c", "isotope": "14N", "quadrupole_coupling_size_MHz": 0.368, "highest_NQR_line_MHz": 0.276}, "N2": {"Vzz_1e21_V_per_m2": -0.82, "asymmetry": 0.91, "Vzz_axis": "at 27° to its shortest bond (to Pa)", "isotope": "14N", "quadrupole_coupling_size_MHz": 0.407, "highest_NQR_line_MHz": 0.398}}}, "ground_state": {"method": "r²SCAN", "program": "dft", "energy_above_hull_meV_per_atom": 5, "magnetic_order": "ferromagnetic"}, "notes_on_the_results": {"notes": ["In 10²¹ V/m², Vzz comes out as +35.3 (asymmetry 0.00) at Pa and +43.3 (asymmetry 0.09) at Np. That isn't given as a value, since the f shell may be partly filled, and this calculation can't be relied on for which of its orbitals are filled.", "By Löwdin's projections, N1's p orbital along the axis of Vzz holds 1.34 electrons, and the two across it 1.35 each on average; N2's p orbital along the axis of Vzz holds 1.37 electrons, and the two across it 1.35 each on average. These counts move charge from anions to cations, so they compare only between sites with like neighbours, and to about 0.03 electron. In our tests an imbalance of under 0.2 electron followed the gradient poorly.", "At Sr1 and Sr2, a coarser mesh of k-points may change the gradient by up to a quarter, or by 0.04 × 10²¹ V/m² where it is small.", "Where the asymmetry is near 1, Vzz's sign and axis say little.", "The remaining notes are on the crystal's structure and ground state.", "Spin–orbit coupling takes the ground state's density of states at the Fermi level from 0.24 to 0.32 per eV per atom."]}, "run_times": {"this_property": ["r²SCAN single point with electric field gradients, 2 runs (16 atoms, spin-polarised): 36 s (7×7×7 k-mesh) and 46 s (9×9×9 k-mesh) on 16 vCPUs (AMD EPYC).", "r²SCAN single point (16 atoms, 1,024 k-points, spin-polarised): 2.8 min on 16 vCPUs (Intel Xeon).", "Together these used 66 vCPU-minutes."]}}